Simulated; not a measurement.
{"formula": "Cs2CeGdS4", "space_group": "P-3m1", "property": "band gap", "method": {"name": "HSE06, without phonons or spin–orbit coupling", "program": "dft", "known_error": "We have no test on such magnets, and in our tests on 44 magnetic insulators of 3d metals HSE06 missed the measured gap by 0.7 eV on average."}, "notes": ["Whether the gap is direct is judged in the zone of the magnetic cell, which is 4 times as large as the crystal's primitive cell and folds its bands.", "HSE06 with spin–orbit coupling isn't set up here for magnets.", "Spin–orbit coupling, which is left out, splits a partly filled f shell, and may change this gap markedly.", "The remaining notes are on the crystal's structure and ground state.", "r²SCAN leaves the 4f electron of trivalent Ce at the Fermi level, which can make an insulator a metal. A partly filled 4f shell has several states in r²SCAN, and a calculation can end in one that is up to 0.1 eV per atom above the lowest.", "r²SCAN+rVV10 can choose the wrong magnetic order, or give one to a crystal that really has none."], "caution": "The crystal's structure or ground state is in some doubt; see the notes after the results.", "values": {"band_gap_eV": 2.76, "gap_type": "direct", "least_direct_gap_eV": 2.76, "band_gap_with_spin_orbit_eV": null}, "structure": {"cell": {"a": 4.177, "c": 16.039}, "sites": [["Cs", "2d", "1/3", "2/3", 0.2529], ["Ce", "1a", 0, 0, 0], ["Gd", "1b", 0, 0, 0.5], ["S", "2d", "1/3", "2/3", 0.5905], ["S", "2d", "1/3", "2/3", 0.9038]], "relaxed_in": "r²SCAN+rVV10", "starting_structure": "a calculated one from the Open Quantum Materials Database"}, "ground_state": {"method": "r²SCAN+rVV10", "program": "dft", "energy_above_hull_meV_per_atom": 5, "band_gap_eV": 0.63, "magnetic_order": "antiferromagnetic", "kind_of_order_is_decided_in_this_method": false}, "notes_on_the_results": {"notes": ["The remaining notes are on the crystal's structure and ground state.", "The magnetic order is undecided, since the lowest states are too close to rank with confidence.", "The gap depends on the order: in r²SCAN+rVV10 and on the same k-points, another state, with a net moment of 8.0 μB per formula unit, has a gap that is 0.14 eV narrower."]}, "run_times": {"this_property": ["HSE06 single point with band energies (32 atoms, 8 k-points, bands at 5 k-points, spin-polarised): 15 min on 32 vCPUs (Intel Xeon)."]}}